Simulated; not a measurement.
{"formula": "EuEr2S4", "space_group": "Pnma", "property": "band gap", "method": {"name": "HSE06, without phonons or spin–orbit coupling", "program": "our DFT code", "known_error": "In our tests on three rock-salt chalcogenides of divalent europium, HSE06's gap was 1 to 1.5 eV narrower than the measured one, and we have no test on its other compounds."}, "notes": ["With divalent europium this gap depends on the code: VASP's is usually about 0.3 eV narrower than our DFT code's.", "Real 4f levels can lie within the gap, and absorb light below it.", "HSE06 with spin–orbit coupling isn't set up here for magnets.", "The remaining notes are on the crystal's structure and ground state.", "Er is calculated as trivalent, with its 4f electrons held in the core, so their moment and levels are left out. Its PAW file is pslibrary's, regenerated with an added f projector that was set by agreement with VASP.", "r²SCAN can make the volume of a compound of divalent Eu 5% too small.", "r²SCAN puts europium's filled 4f states too high, so the real gap may be much wider than r²SCAN's.", "r²SCAN can choose the wrong magnetic order, or give one to a crystal that really has none."], "caution": "The crystal's structure or ground state is in some doubt; see the notes after the results.", "values": {"band_gap_eV": 1.65, "gap_type": "direct", "valence_top_at": "Γ", "conduction_bottom_at": "Γ", "least_direct_gap_eV": 1.65, "band_gap_with_spin_orbit_eV": null}, "structure": {"cell": {"a": 11.856, "b": 3.929, "c": 14.14}, "sites": [["Eu", "4c", 0.2419, 0.25, 0.1627], ["Er", "4c", 0.0658, 0.25, 0.3891], ["Er", "4c", 0.0826, 0.25, 0.9002], ["S", "4c", 0.0883, 0.25, 0.5783], ["S", "4c", 0.2936, 0.25, 0.8246], ["S", "4c", 0.3697, 0.25, 0.529], ["S", "4c", 0.4753, 0.25, 0.2844]], "relaxed_in": "r²SCAN", "starting_structure": "a calculated one from the Materials Project"}, "ground_state": {"method": "r²SCAN", "program": "our DFT code", "energy_above_hull_meV_per_atom": 0, "band_gap_eV": 0.18, "magnetic_order_without_the_4f_moments_of_Er": "antiferromagnetic", "kind_of_order_is_decided_in_this_method": false}, "notes_on_the_results": {"notes": ["The remaining notes are on the crystal's structure and ground state.", "The magnetic order is undecided, since the lowest states are too close to rank with confidence."]}, "run_times": {"this_property": ["Our DFT code, HSE06 single point with band energies (28 atoms, 12 k-points, bands at 4 k-points, spin-polarised): 12 min on 32 vCPUs (AMD EPYC)."]}}